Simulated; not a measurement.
{"formula": "Y3Cu2Ge3", "space_group": "Cmcm", "property": "magnetic ground state among collinear orders", "method": {"name": "r²SCAN", "program": "dft", "known_error": "On metals with no moment on V to Ni or in an f shell in our tests, it told rightly whether a magnet has a net moment or is an antiferromagnet in 4 of 7, gave moments to 7 of 18 that have no magnetic order, and made weak magnets' moments several times too large. Its competing phases and elements may have used any of our builds. Put on one zero, their energies agreed within 0.13 meV per atom in nine of ten, but about one magnetic run in fifty ended in another state."}, "notes": ["The moments are spins alone, and a site's is that within a sphere whose radius is about 0.4 of its atom's shortest bond.", "A label such as Y1 counts that element's sites, in the structure's order.", "The polarisation is averaged over about 0.1 eV.", "r²SCAN can give a metal moments that are too large, or that the real one lacks, and can choose the wrong order."], "caution": "Some of these results are doubtful; see the notes after them.", "values": {"magnetic_order": "ferromagnetic", "kind_of_order_is_decided_in_this_method": false, "net_moment_μB_per_formula_unit": 1.06, "magnetisation_T": 0.079, "site_moments_μB": {"Y1": 0.18, "Y2": 0.1}, "spin_polarisation_at_fermi_level_percent": 25, "list_of_orders": [{"order": "parallel spins", "energy_meV_per_magnetic_atom": 0}, {"order": "spins opposed in half of the Y1–Y1 pairs at 7.58 Å", "energy_meV_per_magnetic_atom": 1.0}, {"order": "spins opposed in all of the Y1–Y1 pairs at 7.58 Å", "energy_meV_per_magnetic_atom": 1.0}, {"order": "no moments", "energy_meV_per_magnetic_atom": 51}]}, "structure": {"cell": {"a": 4.2, "b": 10.563, "c": 14.114}, "sites": [["Y", "4c", 0, 0.1316, 0.25], ["Y", "8f", 0, 0.4156, 0.1129], ["Cu", "8f", 0, 0.2886, 0.5919], ["Ge", "4c", 0, 0.8337, 0.25], ["Ge", "8f", 0, 0.1134, 0.0413]], "relaxed_in": "r²SCAN", "starting_structure": "a calculated one from the Alexandria database"}, "ground_state": {"method": "r²SCAN", "program": "dft", "energy_above_hull_meV_per_atom": 52}, "notes_on_the_results": {"notes": ["By their coarse meshes of k-points, the list's energies can be several meV off.", "The magnetic order is undecided, since the lowest states are too close to rank with confidence. One of them has opposed spins and no net moment, and the values are for another.", "This is the lowest state found from ten collinear starts. The list's distances and energies, per Y, are from rougher runs with fewer k-points, on the structure relaxed from parallel spins. With the two compared states relaxed and with the full k-points, the best other state (spins opposed in all of the pairs at 7.58 Å) lies 0.4 meV per Y higher."]}}